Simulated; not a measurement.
{"material": "amorphous SiO₂/largely crystalline HfO₂ with an oxide layer of 50% Ce and 50% Ga", "family": "dipole layers between amorphous silica and largely crystalline hafnia", "design": {"dopant": "Ce", "codopant": "Ga", "share": 50}, "added_cations_1e14_per_cm2": {"Ce": 3.63, "Ga": 3.63}, "method": "Learned potentials made this structure. NEP89 quenched the two films, and PET-MAD relaxed them, and then, with every mass set to 25 u, melted the middle of the stack at 5000 K, held it at 3200 K for 4.5 ps, cooled it to 1400 K in 9 ps and then to 100 K, and relaxed it. r²SCAN at 500 eV (PAW, Γ point, dipole correction) then relaxed it for up to 12 steps, towards 0.12 eV/Å. Atoms tagged 0 stayed where the potentials put them, and those tagged 2 moved as one body. The undoped stacks' and crystalline oxides' values were calculated beforehand in the DFT code, with the same PAW files. A threshold shift is the vacuum step of a blank, which is the same stack with a layer of HfO₂, less this stack's.", "check_against_measurements": "This method missed its check: for six elements, differences between mean shifts were 0.32 V off, where 0.25 was allowed and predicting no change gives 0.44. That supports a large change's direction, and not its size. The other quantities are unchecked. No measured shift was compared for Ce. No measured shift was compared for Ga.", "limits": "There is no silicon channel, gate metal or fixed charge, and the layer was put at the interface by hand. The potentials have no explicit long-range electrostatics. PET-MAD's energies favour large dipoles more than r²SCAN's do, so it probably exaggerates differences between layers. The slab's free faces can set its gap. The melt's height is fixed by an assumed volume for each oxide, which the added thickness mostly repeats.", "note": "This is one small glass. Its step scatters from glass to glass by 0.6 to 1.2 V, depending on the layer, so only the mean of many is a prediction. A state's shares are as the DFT code divides it among the atoms, and another division would give other shares.", "zero_of_the_shifts": "The blank only adds HfO₂ to HfO₂, which should shift nothing, yet its vacuum step lies 0.26 ± 0.05 V from that of the stack with no layer, for an unknown cause. So the zero of these shifts is unsure by about that much, and those from the blank were mostly more negative than the measured ones. This layer's mean shift is negative from the blank and positive from the stack with no layer, so the calculation doesn't show which way it moves a threshold.", "threshold_shift_of_all_cells_V": {"mean": -0.253, "standard_error": 0.059, "cells": 126, "mean_from_the_stack_with_no_layer": 0.024}, "r2SCAN": {"vacuum_step_hafnia_less_silica_eV": -1.248, "slab_gap_eV": 0.943, "highest_filled_state_shares": {"O": 0.93, "Si": 0.0, "Hf": 0.0, "Ga": 0.05, "Ce": 0.01}, "lowest_empty_state_shares": {"O": 0.03, "Si": 0.0, "Hf": 0.0, "Ga": 0.0, "Ce": 0.97}, "threshold_shift_V": 0.514, "largest_force_left_eV_per_angstrom": 0.094, "dopants": {"Ce": {"effective_coordination_number": 5.17, "oxygen_bond_angstrom": 2.245, "share_of_its_oxygens_on_Si": 0.5, "share_of_its_oxygens_on_Hf": 0.5}, "Ga": {"effective_coordination_number": 3.8, "oxygen_bond_angstrom": 1.839, "share_of_its_oxygens_on_Si": 0.57, "share_of_its_oxygens_on_Hf": 0.29}}, "Si_O_Si_bridges": 39, "oxygens_on_one_Si": 18, "O_O_bonds": 0}, "structure_from_the_learned_potentials": {"cell_angstrom": [10.5, 10.5, 29.0], "elements": "O O Si O O O O O O O Si O O O Si Si O O Si Si O O Si Si O O Si O Si Si O Si Si Si Si Si O Si Si O Si O Si O O O O O Si O O O O O O Si O O O O O O O Si O O Si O O O O O O Hf Hf Hf O O O Hf O O O O O Hf O O O Hf Hf Hf O O O Hf O O O O O Hf O O O O O O O Hf O O O O Hf O Hf O O Hf Hf O O O Hf O O O O O Hf O Hf Hf Hf Hf O Hf O O O Hf O Hf Ga O Ce Ga O O O O Ce O O Ga O O Ce O O Ce O O Ga O", "tags": "1010001011010010111101101000001110001111111110101111000010000010000101112211222121112211111212222121121221212212111112122111222222211112111222211111111111111111111111", "positions_angstrom": [[8.388, 8.854, 9.994], [10.096, 2.97, 6.033], [1.047, 9.458, 11.137], [10.276, 7.886, 8.156], [8.275, 9.634, 7.513], [0.673, 5.413, 7.275], [7.599, 3.127, 9.941], [6.567, 9.819, 5.368], [1.144, 6.388, 9.728], [3.371, 2.587, 11.153], [7.968, 6.648, 6.382], [0.752, 4.818, 14.031], [10.433, 0.871, 7.577], [6.603, 4.826, 8.374], [2.234, 4.131, 14.282], [10.237, 1.318, 6.023], [7.028, 2.134, 14.692], [1.281, 4.768, 11.548], [10.009, 0.517, 13.173], [2.257, 5.397, 10.436], [8.426, 7.992, 5.526], [5.903, 10.493, 13.623], [6.208, 1.516, 13.401], [3.906, 7.888, 7.932], [2.274, 2.638, 13.628], [9.047, 0.356, 5.398], [1.273, 0.52, 8.408], [5.052, 3.951, 6.552], [8.095, 9.594, 5.9], [8.754, 8.41, 8.465], [7.03, 1.951, 12.094], [3.776, 7.914, 10.965], [3.096, 2.759, 9.581], [2.573, 0.771, 5.869], [4.541, 2.48, 7.003], [5.128, 10.182, 6.033], [3.421, 8.743, 14.607], [3.381, 1.964, 12.651], [8.752, 8.777, 11.594], [8.074, 7.5, 12.328], [7.148, 3.432, 11.445], [8.76, 10.128, 12.487], [6.882, 9.252, 16.34], [2.742, 4.321, 9.348], [4.834, 2.478, 13.341], [2.347, 10.496, 7.304], [0.715, 0.208, 12.1], [4.578, 6.407, 7.783], [8.112, 4.367, 9.058], [8.775, 5.557, 9.961], [8.412, 4.223, 12.205], [2.413, 7.056, 16.761], [7.896, 7.128, 7.951], [5.435, 1.147, 6.715], [3.135, 2.264, 6.207], [9.962, 4.317, 6.995], [3.488, 6.304, 10.93], [4.354, 2.448, 8.61], [2.32, 7.533, 7.693], [6.473, 6.124, 6.025], [8.878, 5.3, 6.272], [1.109, 0.936, 5.188], [4.127, 8.406, 9.446], [0.96, 6.769, 8.168], [9.624, 3.639, 8.442], [4.681, 8.892, 6.918], [5.628, 5.337, 7.176], [1.845, 1.847, 9.127], [3.78, 10.468, 5.109], [2.373, 8.626, 11.39], [5.831, 4.324, 11.61], [0.978, 9.948, 9.586], [5.689, 5.483, 21.88], [6.944, 1.981, 23.462], [8.616, 3.895, 18.305], [6.122, 1.984, 19.801], [8.412, 5.485, 22.067], [5.69, 1.982, 21.88], [5.652, 0.232, 23.837], [3.362, 7.0, 18.536], [5.65, 7.238, 23.836], [2.268, 5.128, 18.858], [7.461, 5.52, 18.221], [3.477, 4.992, 13.71], [0.397, 3.734, 23.828], [9.528, 7.234, 22.355], [9.987, 5.878, 18.111], [9.71, 7.258, 20.26], [4.527, 7.107, 20.272], [3.265, 0.275, 18.52], [6.176, 1.631, 16.501], [6.946, 8.98, 23.462], [0.342, 8.188, 15.71], [3.164, 1.984, 22.076], [5.693, 8.979, 21.878], [9.527, 3.734, 22.354], [0.398, 0.233, 23.829], [7.29, 3.727, 20.014], [8.414, 8.983, 22.068], [4.701, 3.712, 20.128], [4.861, 3.058, 16.115], [4.276, 7.236, 22.366], [7.014, 8.117, 15.228], [8.094, 7.232, 23.885], [2.839, 3.734, 23.888], [4.78, 5.597, 18.123], [5.651, 3.736, 23.837], [10.186, 1.35, 17.834], [8.092, 3.734, 23.88], [1.689, 8.982, 23.462], [7.342, 2.381, 17.917], [0.397, 7.234, 23.829], [4.165, 8.908, 18.404], [9.169, 6.056, 14.362], [5.966, 5.396, 19.784], [6.93, 0.165, 19.748], [10.128, 10.235, 16.589], [0.44, 5.478, 21.872], [4.842, 1.626, 18.195], [1.69, 5.481, 23.46], [6.946, 5.484, 23.461], [1.7, 7.489, 19.658], [1.757, 0.013, 19.817], [7.039, 7.316, 20.059], [9.527, 0.234, 22.356], [3.162, 8.986, 22.076], [2.838, 0.234, 23.891], [3.163, 5.485, 22.074], [0.437, 1.982, 21.874], [8.093, 0.232, 23.883], [4.278, 0.234, 22.367], [9.782, 0.24, 20.298], [8.385, 7.299, 18.608], [0.372, 9.062, 19.807], [5.81, 9.04, 19.733], [4.279, 3.736, 22.365], [9.323, 3.978, 16.395], [0.518, 1.736, 19.569], [10.139, 3.707, 19.814], [0.439, 8.979, 21.874], [8.41, 1.983, 22.068], [1.691, 1.983, 23.46], [2.836, 7.234, 23.889], [0.642, 5.685, 19.758], [5.164, 4.605, 13.286], [4.858, 8.303, 12.055], [0.438, 6.087, 15.907], [7.507, 6.863, 14.045], [9.658, 2.082, 13.316], [2.266, 2.156, 18.598], [9.742, 8.831, 18.14], [6.908, 8.504, 17.83], [9.927, 5.793, 11.743], [1.854, 10.06, 17.088], [8.11, 10.338, 16.332], [2.216, 8.702, 15.854], [10.361, 8.326, 11.474], [6.609, 5.248, 14.191], [3.596, 3.693, 17.644], [3.381, 0.401, 12.569], [2.191, 4.219, 15.931], [8.798, 3.699, 14.374], [10.418, 0.081, 14.669], [5.585, 10.236, 16.371], [4.354, 9.54, 13.324], [4.438, 0.207, 20.272]]}, "structure_after_r2SCAN": {"cell_angstrom": [10.5, 10.5, 29.0], "elements": "O O Si O O O O O O O Si O O O Si Si O O Si Si O O Si Si O O Si O Si Si O Si Si Si Si Si O Si Si O Si O Si O O O O O Si O O O O O O Si O O O O O O O Si O O Si O O O O O O Hf Hf Hf O O O Hf O O O O O Hf O O O Hf Hf Hf O O O Hf O O O O O Hf O O O O O O O Hf O O O O Hf O Hf O O Hf Hf O O O Hf O O O O O Hf O Hf Hf Hf Hf O Hf O O O Hf O Hf Ga O Ce Ga O O O O Ce O O Ga O O Ce O O Ce O O Ga O", "tags": "1010001011010010111101101000001110001111111110101111000010000010000101112211222121112211111212222121121221212212111112122111222222211112111222211111111111111111111111", "positions_angstrom": [[8.364, 8.728, 10.024], [10.096, 2.97, 6.033], [1.03, 9.385, 11.129], [10.276, 7.886, 8.156], [8.275, 9.634, 7.513], [0.673, 5.413, 7.275], [7.597, 3.095, 9.982], [6.567, 9.819, 5.368], [1.172, 6.354, 9.724], [3.351, 2.476, 11.099], [7.968, 6.648, 6.382], [0.508, 4.732, 13.896], [10.433, 0.871, 7.577], [6.603, 4.826, 8.374], [2.006, 4.019, 14.131], [10.237, 1.318, 6.023], [6.838, 2.106, 14.865], [1.409, 4.719, 11.519], [9.898, 0.32, 13.208], [2.344, 5.414, 10.409], [8.426, 7.992, 5.526], [5.675, 10.618, 14.031], [6.048, 1.596, 13.53], [3.906, 7.888, 7.932], [2.076, 2.542, 13.449], [9.047, 0.356, 5.398], [1.273, 0.52, 8.408], [5.052, 3.951, 6.552], [8.095, 9.594, 5.9], [8.754, 8.41, 8.465], [6.938, 1.981, 12.244], [3.819, 7.956, 10.954], [3.086, 2.75, 9.549], [2.573, 0.771, 5.869], [4.541, 2.48, 7.003], [5.128, 10.182, 6.033], [3.318, 8.436, 14.456], [3.278, 1.882, 12.598], [8.765, 8.57, 11.611], [8.24, 7.234, 12.41], [7.102, 3.426, 11.477], [8.678, 9.907, 12.507], [6.657, 8.599, 16.304], [2.81, 4.33, 9.331], [4.685, 2.511, 13.299], [2.347, 10.496, 7.304], [0.646, 0.053, 12.169], [4.578, 6.407, 7.783], [8.091, 4.322, 9.057], [8.778, 5.507, 9.951], [8.388, 4.196, 12.22], [2.304, 6.662, 16.713], [7.896, 7.128, 7.951], [5.435, 1.147, 6.715], [3.135, 2.264, 6.207], [9.962, 4.317, 6.995], [3.556, 6.334, 10.919], [4.354, 2.448, 8.61], [2.32, 7.533, 7.693], [6.473, 6.124, 6.025], [8.878, 5.3, 6.272], [1.109, 0.936, 5.188], [4.14, 8.436, 9.431], [0.96, 6.769, 8.168], [9.624, 3.639, 8.442], [4.681, 8.892, 6.918], [5.628, 5.337, 7.176], [1.814, 1.884, 9.077], [3.78, 10.468, 5.109], [2.387, 8.602, 11.37], [5.761, 4.3, 11.515], [0.977, 9.96, 9.603], [5.491, 4.679, 21.826], [6.746, 1.177, 23.407], [8.416, 2.981, 18.24], [5.876, 1.19, 19.72], [8.214, 4.681, 22.012], [5.492, 1.177, 21.825], [5.454, -0.572, 23.782], [3.174, 6.266, 18.508], [5.452, 6.434, 23.781], [1.985, 4.445, 18.635], [7.298, 4.673, 18.197], [3.277, 4.904, 13.641], [0.199, 2.929, 23.773], [9.331, 6.429, 22.3], [9.806, 5.145, 18.055], [9.494, 6.468, 20.191], [4.331, 6.303, 20.209], [3.093, -0.431, 18.482], [5.812, 0.942, 16.33], [6.748, 8.176, 23.407], [0.31, 7.847, 15.497], [2.967, 1.18, 22.021], [5.495, 8.174, 21.823], [9.329, 2.929, 22.299], [0.2, -0.572, 23.774], [7.08, 2.878, 19.959], [8.216, 8.178, 22.013], [4.478, 2.943, 20.099], [4.299, 2.153, 15.929], [4.078, 6.432, 22.311], [6.53, 7.779, 14.939], [7.896, 6.427, 23.83], [2.641, 2.929, 23.833], [4.544, 4.797, 18.059], [5.453, 2.931, 23.782], [9.892, 0.72, 17.86], [7.894, 2.929, 23.825], [1.491, 8.178, 23.407], [7.026, 1.638, 17.764], [0.199, 6.429, 23.774], [3.971, 8.172, 18.409], [8.851, 5.786, 15.005], [5.76, 4.573, 19.718], [6.734, -0.62, 19.632], [9.945, 9.643, 16.527], [0.242, 4.673, 21.817], [4.586, 0.981, 18.111], [1.492, 4.677, 23.406], [6.748, 4.679, 23.406], [1.507, 6.697, 19.635], [1.547, -0.791, 19.721], [6.832, 6.535, 19.956], [9.33, -0.57, 22.301], [2.964, 8.182, 22.021], [2.64, -0.57, 23.836], [2.965, 4.681, 22.02], [0.239, 1.177, 21.819], [7.896, -0.572, 23.828], [4.08, -0.57, 22.312], [9.578, -0.581, 20.238], [8.18, 6.482, 18.51], [0.161, 8.263, 19.746], [5.632, 8.264, 19.68], [4.081, 2.932, 22.31], [9.197, 3.216, 16.387], [0.321, 0.956, 19.582], [9.929, 2.931, 19.799], [0.241, 8.174, 21.819], [8.212, 1.178, 22.013], [1.493, 1.179, 23.405], [2.639, 6.429, 23.834], [0.414, 4.907, 19.7], [4.963, 4.533, 13.154], [4.922, 8.389, 12.016], [0.31, 5.766, 16.029], [7.418, 6.532, 14.042], [9.526, 1.876, 13.292], [2.046, 1.45, 18.645], [9.646, 8.008, 17.986], [6.751, 7.675, 17.667], [10.002, 5.624, 11.676], [1.73, 9.585, 16.993], [7.944, 9.602, 16.265], [2.168, 8.285, 15.749], [10.383, 8.196, 11.421], [6.467, 4.958, 14.083], [3.253, 2.973, 17.514], [3.389, 0.323, 12.608], [1.938, 3.954, 15.773], [8.631, 3.45, 14.432], [10.225, -0.148, 14.71], [5.351, 9.533, 16.508], [4.314, 9.447, 13.402], [4.27, -0.518, 20.219]]}, "run_times": ["melt and quench of 2 cells with the learned potential PET-MAD, 64 runs (166 atoms): 2,570 to 5,156 s each on 4 vCPUs (AMD EPYC, Intel Xeon).", "r²SCAN relaxation, 128 runs (166 atoms): 388 to 4,850 s each on 16 vCPUs (AMD EPYC, Intel Xeon).", "HSE06 single point, 4 runs (166 atoms): 879 to 1,239 s each on 16 vCPUs (AMD EPYC, Intel Xeon)."]}